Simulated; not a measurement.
{"formula": "Ba4ZnIr3O12", "space_group": "R-3m", "property": "band gap", "method": {"name": "HSE06, without phonons or spin–orbit coupling", "program": "dft", "known_error": "In our one test on a magnet of a 4d or 5d metal HSE06's gap was about 2 eV wider than the measured one, and in 44 magnetic insulators of 3d metals it missed by 0.7 eV on average."}, "notes": ["HSE06 with spin–orbit coupling isn't set up here for magnets.", "Spin–orbit coupling, which is left out, may change this gap.", "An atomic sphere holds only a third to three quarters of a 4d or 5d ion's spin.", "Coordinates of k are in the reciprocal axes of the conventional cell.", "The remaining notes are on the crystal's structure and ground state.", "Without a U, r²SCAN can turn an insulating oxide or halide with moments into a metal.", "The magnetic orders were compared without spin–orbit coupling, which is strong on Ir, and can change which is lowest.", "r²SCAN can give a metal moments that are too large, or that the real one lacks, and can choose the wrong order."], "caution": "Some of these results are doubtful; see the notes after them.", "values": {"band_gap_eV": 0.55, "gap_type": "indirect", "least_direct_gap_eV": 0.81, "least_direct_gap_at": "zone-boundary point k = (0.5, 0, 0.5)", "band_gap_with_spin_orbit_eV": null, "sizes_of_the_largest_moments_within_atomic_spheres_μB": {"Ir": 0.92, "O": 0.19}}, "structure": {"cell": {"a": 5.776, "c": 28.892}, "sites": [["Ba", "6c", 0, 0, 0.1235], ["Ba", "6c", 0, 0, 0.291], ["Zn", "3a", 0, 0, 0], ["Ir", "3b", 0, 0, 0.5], ["Ir", "6c", 0, 0, 0.4114], ["O", "18h", 0.1568, 0.8432, 0.456], ["O", "18h", 0.1619, 0.8381, 0.6254]], "relaxed_in": "r²SCAN", "starting_structure": "a guess, made by putting other elements into another crystal's structure, and relaxing or resizing it with learned potentials"}, "ground_state": {"method": "r²SCAN", "program": "dft", "energy_above_hull_meV_per_atom": 2, "band_gap_eV": 0.0, "band_gap_with_spin_orbit_eV": 0.0, "magnetic_order": "antiferromagnetic"}, "notes_on_the_results": {"notes": ["HSE06's state is the lower of two that were found with the d or f orbitals filled differently, by 11 meV per atom.", "HSE06's run for the gap ends with other moments than the ground state's: the net moment per formula unit goes from 0.00 to 1.00 μB.", "HSE06 can hold up moments and open a false gap in a compound of a 4d or 5d metal that is really a metal, as many ruthenates and molybdates are.", "The structure was relaxed as a metal's, since r²SCAN leaves it no gap.", "The remaining notes are on the crystal's structure and ground state.", "The Ir ions lie on a symmetry axis and, by a rough count from the net moment, may have their d level partly filled. Uniform strains that split it led to no clearly lower state, but no run started from a Jahn–Teller distortion that alternates from ion to ion. So r²SCAN could have missed a gap that needs such a distortion, or an order of the orbitals or charges."]}, "run_times": {"this_property": ["HSE06 single point with band energies (20 atoms, 64 k-points, bands at 5 k-points, spin-polarised): 19 min on 16 vCPUs (AMD EPYC).", "PBEsol+U single point (20 atoms, 16 k-points, spin-polarised): 16 s on 4 vCPUs (AMD EPYC).", "PBEsol+U search for the lowest filling of the orbitals (20 atoms, 16 k-points, spin-polarised, light settings): 4.8 min on 4 vCPUs (AMD EPYC).", "PBEsol+U single point, 3 runs (20 atoms, 16 k-points, spin-polarised): 21 to 29 s each on 4 vCPUs (AMD EPYC), summing to 78 s.", "HSE06 single point with band energies, 2 runs (20 atoms, 64 k-points, spin-polarised): 4.7 min (bands at 9 k-points) and 4.8 min (bands at 5 k-points) on 32 vCPUs (AMD EPYC).", "Together these used 10 vCPU-hours."]}}